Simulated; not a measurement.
{"material": "amorphous SiO₂/largely crystalline HfO₂ with an oxide layer of 75% C and 25% Dy", "family": "dipole layers between amorphous silica and largely crystalline hafnia", "design": {"dopant": "Dy", "codopant": "C", "share": 75}, "added_cations_1e14_per_cm2": {"C": 5.44, "Dy": 1.81}, "method": "Learned potentials made this structure. NEP89 quenched the two films, and PET-MAD relaxed them, and then, with every mass set to 25 u, melted the middle of the stack at 5000 K, held it at 3200 K for 4.5 ps, cooled it to 1400 K in 9 ps and then to 100 K, and relaxed it. r²SCAN in our DFT code at 500 eV (PAW, Γ point, dipole correction) then relaxed it for up to 12 steps, towards 0.12 eV/Å. Atoms tagged 0 stayed where the potentials put them, and those tagged 2 moved as one body. The undoped stacks' and crystalline oxides' values were calculated beforehand in our DFT code, with the same PAW files. A threshold shift is the vacuum step of a blank, which is the same stack with a layer of HfO₂, less this stack's. The learned potential is poor for open 4f shells, so it melted Y in place of Dy, and only the DFT relaxation tells the two apart. There Dy is trivalent, with its 4f electrons held in the core, so their levels are left out of the gap. In trials with C alone, no chain of bonds joined the silica to the hafnia in 12 of 16 cells. The shift of such a cell is that of two separate faces with the oxide between them, and not of a bonded gate stack. About half of the carbon was free CO₂.", "check_against_measurements": "This method missed its check: for six elements, differences between mean shifts were 0.32 V off, where 0.25 was allowed and predicting no change gives 0.44. That supports a large change's direction, and not its size. The other quantities are unchecked. No measured shift was compared for C. Measured with Dy alone, in other stacks: about −0.25 V from a 1 nm cap, of which an unknown share reached the interface (Van Elshocht et al., Journal of Vacuum Science and Technology B 27, 209, 2009).", "limits": "There is no silicon channel, gate metal or fixed charge, and the layer was put at the interface by hand. The potentials have no explicit long-range electrostatics. PET-MAD's energies favour large dipoles more than r²SCAN's do, so it probably exaggerates differences between layers. The slab's free faces can set its gap. The melt's height is fixed by an assumed volume for each oxide, which the added thickness mostly repeats.", "note": "This is one small glass. Its step scatters from glass to glass by 0.6 to 1.2 V, depending on the layer, so only the mean of many is a prediction. A state's shares are as our DFT code divides it among the atoms, and another division would give other shares.", "caution": "Some of these results are doubtful; see the notes after them.", "zero_of_the_shifts": "The blank only adds HfO₂ to HfO₂, which should shift nothing, yet its vacuum step lies 0.26 ± 0.05 V from that of the stack with no layer, for an unknown cause. So the zero of these shifts is unsure by about that much, and those from the blank were mostly more negative than the measured ones.", "r2SCAN": {"vacuum_step_hafnia_less_silica_eV": -1.448, "slab_gap_eV": 4.524, "highest_filled_state_shares": {"O": 0.94, "Si": 0.0, "Hf": 0.05, "Dy": 0.0, "C": 0.01}, "lowest_empty_state_shares": {"O": 0.39, "Si": 0.0, "Hf": 0.6, "Dy": 0.0, "C": 0.0}, "threshold_shift_V": 0.532, "largest_force_left_eV_per_angstrom": 0.28, "dopants": {"C": {"effective_coordination_number": 2.3, "oxygen_bond_angstrom": 1.2, "share_of_its_oxygens_on_Si": 0.0, "share_of_its_oxygens_on_Hf": 0.29}, "Dy": {"effective_coordination_number": 5.49, "oxygen_bond_angstrom": 2.238, "share_of_its_oxygens_on_Si": 0.17, "share_of_its_oxygens_on_Hf": 0.75}}, "Si_O_Si_bridges": 48, "oxygens_on_one_Si": 1, "O_O_bonds": 0}, "structure_from_the_learned_potentials": {"cell_angstrom": [10.5, 10.5, 31.0], "elements": "O O O O O O O O O O Si O O Si O Si O Si Si Si O O Si O Si Si O O O O O O O O O Si Si Si Si O O O O Si Si Si Si O O O O O O Si O Si Si Si O Si Si O O O Si O O O O O O O O O Hf O O Hf O O O O Hf Hf O Hf Hf O O O O O O O Hf Hf Hf O O O Hf O O O O Hf O O O O O Hf Hf O O O O Hf O O O Hf Hf O O Hf Hf O O O Hf O Hf O O Hf Hf O Hf O Hf O O O Dy C C O C O O O O C C Dy O O O O O O O O O O C", "tags": "11111101011001100110110011000111111010000000110010101101010001010100000021221212222211112112111112211221111222121222221121212211222221111121221111111111111111111111111", "positions_angstrom": [[1.91, 5.651, 12.627], [2.45, 2.12, 13.754], [9.513, 10.295, 11.224], [1.434, 0.395, 10.189], [10.19, 4.915, 11.262], [0.198, 3.869, 13.626], [4.453, 9.65, 7.181], [10.01, 0.872, 13.672], [8.537, 1.467, 6.732], [8.643, 7.002, 11.176], [3.53, 5.526, 12.35], [7.376, 3.233, 5.419], [0.946, 4.693, 7.421], [3.696, 2.423, 12.706], [5.768, 0.052, 10.964], [6.876, 3.673, 9.342], [5.668, 2.308, 6.944], [5.914, 0.183, 12.566], [1.684, 1.95, 10.624], [7.638, 4.477, 6.46], [7.609, 4.657, 10.407], [6.959, 2.124, 9.853], [7.037, 1.801, 6.204], [3.736, 7.984, 9.24], [0.671, 2.274, 13.567], [10.442, 10.306, 9.916], [4.227, 7.091, 6.833], [0.634, 2.072, 7.012], [2.06, 8.692, 7.314], [9.072, 8.842, 13.23], [4.027, 4.026, 12.806], [3.872, 5.808, 10.769], [7.49, 0.455, 12.92], [0.699, 2.21, 11.877], [9.833, 6.356, 13.39], [10.15, 5.696, 7.445], [8.662, 7.335, 12.784], [1.544, 3.213, 7.75], [5.978, 0.838, 9.591], [6.539, 0.26, 5.827], [0.088, 8.867, 9.146], [5.784, 6.479, 8.81], [7.687, 3.846, 7.958], [4.573, 2.698, 8.07], [5.65, 7.67, 12.734], [4.748, 6.949, 9.983], [0.469, 8.68, 7.564], [9.09, 5.178, 6.319], [5.65, 7.664, 11.112], [5.279, 3.87, 8.985], [5.457, 9.237, 13.183], [10.352, 9.984, 6.789], [3.191, 2.124, 11.207], [9.03, 10.402, 12.762], [9.738, 0.863, 8.919], [0.314, 5.198, 12.736], [5.798, 6.813, 7.202], [8.97, 5.586, 10.432], [4.536, 1.378, 9.026], [9.944, 0.983, 7.319], [3.575, 8.362, 7.651], [7.102, 7.133, 13.277], [6.461, 5.6, 6.373], [0.617, 2.2, 15.274], [6.073, 9.755, 7.044], [4.965, 1.44, 13.06], [9.519, 5.755, 8.938], [6.605, 8.215, 6.892], [3.15, 3.108, 7.409], [6.627, 10.364, 8.46], [1.504, 2.949, 9.338], [10.481, 7.232, 7.047], [4.673, 1.398, 23.764], [9.809, 5.356, 21.93], [1.171, 8.119, 25.153], [1.168, 9.372, 23.57], [4.23, 10.323, 19.643], [6.419, 5.534, 24.053], [4.813, 6.082, 20.008], [1.173, 6.647, 23.765], [6.419, 4.159, 25.523], [8.167, 9.374, 23.57], [9.92, 5.536, 24.053], [4.672, 2.867, 25.155], [4.954, 2.142, 16.23], [8.262, 4.322, 21.368], [8.029, 9.329, 21.422], [7.666, 5.033, 19.658], [8.17, 6.65, 23.763], [9.948, 1.368, 18.083], [3.258, 8.143, 21.264], [1.173, 4.121, 23.573], [1.382, 10.234, 19.73], [6.497, 5.253, 21.98], [3.113, 1.485, 20.255], [10.137, 1.113, 20.026], [10.12, 0.751, 16.249], [2.922, 1.719, 25.581], [2.92, 4.16, 25.531], [2.949, 0.167, 21.942], [1.383, 9.046, 21.402], [9.916, 1.721, 25.58], [2.922, 6.971, 25.581], [9.284, 2.726, 20.864], [8.317, 2.35, 15.904], [4.678, 4.649, 21.408], [8.621, 9.95, 16.306], [6.42, 9.411, 25.528], [8.171, 1.402, 23.754], [4.67, 6.649, 23.762], [2.851, 8.078, 18.318], [9.918, 0.285, 24.054], [4.739, 9.514, 21.429], [6.419, 6.968, 25.58], [9.92, 6.97, 25.579], [4.676, 9.374, 23.568], [4.667, 4.122, 23.572], [2.92, 0.285, 24.053], [2.868, 5.323, 21.848], [1.301, 2.195, 20.701], [1.169, 1.397, 23.77], [2.816, 6.755, 19.724], [4.672, 8.118, 25.153], [8.502, 7.657, 20.562], [2.921, 9.412, 25.522], [8.17, 2.869, 25.149], [2.713, 9.983, 18.047], [4.399, 2.913, 20.632], [8.17, 4.126, 23.567], [6.425, 1.718, 25.578], [8.169, 8.119, 25.154], [9.919, 4.162, 25.524], [6.423, 0.282, 24.052], [1.8, 3.925, 17.236], [6.9, 8.039, 18.195], [7.559, 9.839, 17.91], [6.839, 6.829, 19.777], [8.304, 10.433, 19.697], [1.17, 2.87, 25.157], [2.808, 1.599, 18.325], [2.921, 5.532, 24.058], [9.915, 9.412, 25.525], [9.8, 6.202, 17.916], [6.183, 8.198, 21.156], [2.609, 2.141, 16.21], [9.941, 7.336, 18.04], [5.286, 6.847, 16.061], [1.413, 10.473, 16.587], [7.928, 3.239, 15.256], [1.026, 7.37, 20.519], [6.157, 0.66, 17.376], [1.337, 6.721, 15.719], [4.425, 6.651, 13.173], [2.244, 4.748, 18.062], [1.68, 7.568, 15.004], [1.004, 4.235, 21.283], [6.43, 0.109, 21.957], [4.926, 7.934, 15.869], [5.661, 5.768, 16.237], [4.138, 0.125, 16.586], [7.539, 4.106, 14.612], [9.985, 10.251, 21.744], [3.235, 5.502, 17.909], [2.018, 8.419, 14.297], [10.056, 8.491, 18.135], [1.639, 4.926, 19.258], [5.098, 0.998, 16.721]]}, "structure_after_r2SCAN": {"cell_angstrom": [10.5, 10.5, 31.0], "elements": "O O O O O O O O O O Si O O Si O Si O Si Si Si O O Si O Si Si O O O O O O O O O Si Si Si Si O O O O Si Si Si Si O O O O O O Si O Si Si Si O Si Si O O O Si O O O O O O O O O Hf O O Hf O O O O Hf Hf O Hf Hf O O O O O O O Hf Hf Hf O O O Hf O O O O Hf O O O O O Hf Hf O O O O Hf O O O Hf Hf O O Hf Hf O O O Hf O Hf O O Hf Hf O Hf O Hf O O O Dy C C O C O O O O C C Dy O O O O O O O O O O C", "tags": "11111101011001100110110011000111111010000000110010101101010001010100000021221212222211112112111112211221111222121222221121212211222221111121221111111111111111111111111", "positions_angstrom": [[1.915, 5.63, 12.603], [2.495, 2.097, 13.71], [9.516, 10.295, 11.208], [1.442, 0.391, 10.175], [10.186, 4.884, 11.268], [0.227, 3.848, 13.632], [4.453, 9.65, 7.181], [10.017, 0.832, 13.65], [8.537, 1.467, 6.732], [8.651, 6.98, 11.172], [3.533, 5.516, 12.329], [7.376, 3.233, 5.419], [0.946, 4.693, 7.421], [3.729, 2.418, 12.663], [5.778, 0.031, 10.955], [6.876, 3.673, 9.342], [5.668, 2.308, 6.944], [5.924, 0.159, 12.554], [1.698, 1.942, 10.611], [7.638, 4.477, 6.46], [7.611, 4.648, 10.411], [6.955, 2.124, 9.854], [7.037, 1.801, 6.204], [3.736, 7.984, 9.24], [0.713, 2.261, 13.556], [10.448, 10.305, 9.908], [4.227, 7.091, 6.833], [0.634, 2.072, 7.012], [2.06, 8.692, 7.314], [9.082, 8.811, 13.191], [4.053, 4.019, 12.767], [3.872, 5.804, 10.753], [7.499, 0.435, 12.908], [0.726, 2.198, 11.873], [9.835, 6.327, 13.393], [10.15, 5.696, 7.445], [8.666, 7.302, 12.777], [1.544, 3.213, 7.75], [5.978, 0.838, 9.591], [6.539, 0.26, 5.827], [0.088, 8.867, 9.146], [5.784, 6.479, 8.81], [7.687, 3.846, 7.958], [4.573, 2.698, 8.07], [5.654, 7.649, 12.736], [4.75, 6.951, 9.981], [0.469, 8.68, 7.564], [9.09, 5.178, 6.319], [5.654, 7.656, 11.116], [5.279, 3.87, 8.985], [5.472, 9.22, 13.192], [10.352, 9.984, 6.789], [3.211, 2.12, 11.172], [9.031, 10.37, 12.739], [9.738, 0.863, 8.919], [0.323, 5.176, 12.735], [5.798, 6.813, 7.202], [8.976, 5.566, 10.431], [4.536, 1.378, 9.026], [9.944, 0.983, 7.319], [3.575, 8.362, 7.651], [7.106, 7.098, 13.272], [6.461, 5.6, 6.373], [0.679, 2.115, 15.247], [6.073, 9.755, 7.044], [4.986, 1.427, 13.036], [9.519, 5.755, 8.938], [6.605, 8.215, 6.892], [3.15, 3.108, 7.409], [6.627, 10.364, 8.46], [1.504, 2.949, 9.338], [10.481, 7.232, 7.047], [4.638, 1.148, 23.656], [9.782, 5.024, 21.809], [1.135, 7.869, 25.046], [1.133, 9.123, 23.462], [4.101, 10.18, 19.536], [6.384, 5.284, 23.945], [4.825, 5.807, 19.888], [1.138, 6.397, 23.658], [6.384, 3.91, 25.415], [8.131, 9.125, 23.463], [9.885, 5.286, 23.945], [4.637, 2.617, 25.047], [5.091, 1.807, 16.203], [8.203, 4.03, 21.247], [7.951, 9.043, 21.319], [7.692, 4.778, 19.527], [8.134, 6.4, 23.655], [9.735, 0.963, 17.944], [3.236, 7.96, 21.154], [1.138, 3.872, 23.466], [1.296, 10.022, 19.644], [6.466, 4.986, 21.866], [2.884, 1.283, 20.167], [9.97, 0.842, 19.931], [10.134, 0.584, 16.065], [2.887, 1.47, 25.473], [2.884, 3.911, 25.424], [2.852, -0.047, 21.835], [1.333, 8.796, 21.294], [9.88, 1.471, 25.473], [2.887, 6.721, 25.473], [8.903, 2.295, 20.718], [8.259, 2.148, 15.701], [4.64, 4.404, 21.316], [8.76, 9.662, 16.02], [6.384, 9.161, 25.421], [8.135, 1.153, 23.647], [4.635, 6.4, 23.654], [2.742, 7.919, 18.268], [9.882, 0.035, 23.946], [4.692, 9.372, 21.283], [6.384, 6.718, 25.472], [9.885, 6.721, 25.471], [4.641, 9.124, 23.46], [4.632, 3.872, 23.464], [2.884, 0.035, 23.945], [2.881, 5.168, 21.772], [1.073, 2.048, 20.584], [1.134, 1.148, 23.662], [2.875, 6.571, 19.629], [4.636, 7.869, 25.045], [8.422, 7.298, 20.609], [2.885, 9.162, 25.414], [8.135, 2.619, 25.042], [2.65, 9.797, 17.943], [4.173, 2.68, 20.616], [8.135, 3.877, 23.46], [6.39, 1.468, 25.47], [8.134, 7.869, 25.046], [9.883, 3.912, 25.417], [6.387, 0.032, 23.945], [2.122, 3.781, 17.021], [7.124, 7.71, 17.996], [7.794, 9.51, 17.696], [6.856, 6.568, 19.601], [8.27, 10.06, 19.598], [1.135, 2.621, 25.05], [2.661, 1.402, 18.228], [2.886, 5.283, 23.95], [9.88, 9.162, 25.418], [10.228, 5.952, 17.843], [6.089, 8.087, 20.779], [2.71, 1.898, 16.105], [10.096, 7.088, 17.983], [5.554, 6.409, 16.142], [1.417, 10.305, 16.412], [7.741, 2.869, 14.939], [1.033, 7.063, 20.44], [6.238, 0.164, 17.196], [1.68, 7.422, 15.254], [4.414, 6.644, 13.158], [2.486, 4.613, 17.876], [1.823, 8.176, 14.381], [1.061, 4.138, 21.138], [6.396, -0.125, 21.867], [5.102, 7.432, 15.83], [6.017, 5.389, 16.446], [4.128, -0.143, 16.536], [7.228, 3.579, 14.189], [9.933, 9.982, 21.641], [3.307, 5.535, 17.688], [1.962, 8.933, 13.506], [9.961, 8.245, 18.083], [1.961, 4.606, 19.127], [5.178, 0.634, 16.64]]}, "notes_on_the_results": {"known_limit": "Where our DFT code holds a lanthanide's 4f shell in the core, it uses pslibrary's PAW files with an added f projector. That projector was set by agreement with VASP, so a repeat in VASP isn't wholly independent. "}, "run_times": ["melt and quench of 2 cells with the learned potential PET-MAD, 64 runs (167 atoms): 2,157 to 5,094 s each on 4 vCPUs (AMD EPYC, Intel Xeon).", "r²SCAN relaxation in our DFT code, 122 runs (167 atoms): 182 to 1,385 s each on 16 vCPUs (AMD EPYC, Intel Xeon).", "HSE06 single point in our DFT code, 4 runs (167 atoms): 470 to 719 s each on 16 vCPUs (AMD EPYC).", "r²SCAN relaxation in our DFT code (167 atoms): 643 s on 16 vCPUs (AMD EPYC)."]}